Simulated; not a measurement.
{"formula": "WRh2Ir", "space_group": "Ama2", "property": "optical response and colour of a metal", "method": {"name": "r²SCAN", "program": "dft", "known_error": "In our tests on 21 metals, its reflectance near 633 nm missed the measured one by 4 percentage points in the median, but by 19 to 28 in copper, TiN and AuAl₂, and in an earlier test by 38 in VN."}, "notes": ["The spectrum is that of independent particles, without local fields or spin–orbit coupling. The free electrons' damping isn't calculated, but taken as 0.1 eV. The transitions between bands are smeared by 0.1 eV, and their lifetimes, which would smooth peaks and dips, are left out.", "A reflectance is a flat surface's at normal incidence, and the colour is that of its mirror reflection in daylight. They and ε are means over polarisations. The film is free-standing and has that mean ε, and the sunlight is AM1.5G. The sphere is far smaller than the wavelength, and a value for a range is a mean over photon energy.", "The lowest plasmon is taken as the first energy at which ε₁ rises through zero with an ε₂ under 2, or under 5 if that zero is sharp."], "structure": {"cell": {"a": 4.363, "b": 9.477, "c": 5.484}, "sites": [["W", "4b", 0.25, 0.1661, 0], ["Rh", "4b", 0.25, 0.1664, 0.4985], ["Rh", "4b", 0.25, 0.4157, 0.7478], ["Ir", "4b", 0.25, 0.4165, 0.2469]], "relaxed_in": "r²SCAN", "starting_structure": "a calculated one from the Open Quantum Materials Database"}, "values": {"unscreened_plasma_energy_of_free_electrons_eV": 4.38, "least_unscreened_plasma_energy_over_polarisations_eV": 4.32, "polarisation_of_plasmon_and_onset": "none, as they are those of the mean ε", "lowest_plasmon_eV": null, "interband_onset_eV": null, "reflectance_percent": {"450 nm": 65, "550 nm": 62, "633 nm": 61, "650 nm": 61}, "permittivity_at_633_nm": {"ε1": 21, "ε2": 42}, "interband_ε2": {"0.5 eV": 61, "0.75 eV": 46, "1 eV": 36, "1.25 eV": 31, "1.5 eV": 32, "2 eV": 43, "3 eV": 43, "5 eV": 11}, "colour_CIELAB": {"L*": 83, "a*": 0, "b*": -2, "C*": 2}, "sunlight_absorbed_by_an_opaque_piece_percent": 38, "daylight_through_a_10_nm_film_percent": 8, "width_of_hyperbolic_range_eV": 0.0, "absorption_of_a_small_sphere_in_water_um2_per_um3": {"400 to 700 nm": 5.5, "700 to 1350 nm": 3.0}, "mean_interband_ε2_from_800_to_2500_nm": 39}, "ground_state": {"method": "r²SCAN", "program": "dft", "energy_above_hull_meV_per_atom": 0, "magnetic_order": "none"}, "notes_on_the_results": {"notes": ["The free electrons' plasma energy is 4.38 eV (4.3 along a, 4.5 along b and 4.3 along c). The mean ε₁ first rises through zero at 0.87 eV, but with an ε₂ of 45 that is too damped to count as a plasmon. The mean ε has no plasmon up to 24 eV.", "Up to 8 eV, the mean ε₂ of the transitions between bands has a local peak of 44 at 2.2 eV. It is already over 1 at 0.3 eV, the lowest energy that is looked at, so no onset is given.", "At 633 nm, depending on the polarisation, it reflects 63% along a, 60% along b and 60% along c, a contrast of 3 points.", "The absorption of a small sphere of it in water has no strong, clear peak between 0.5 and 5 eV, but rises to 37 μm² per μm³ by 5 eV. The sphere's plasmon needs ε₁ near −3.5 and a small ε₂.", "From 2.52 eV to 3.05 eV, ε₁ is negative for one polarisation and positive for another, and that is the widest of several such stretches. But to count as hyperbolic it has to be larger in size than ε₂ in both, and no such range is 0.05 eV wide. Within that stretch it comes nearest at 2.73 eV, where ε is −9.3 + 44i along a, 7.9 + 42i along b and 8.8 + 42i along c."]}, "run_times": {"this_property": ["r²SCAN single point with independent-particle optics (8 atoms, 480 k-points, 120-point k-mesh for the optics, 143 bands, k·p interpolation between the k-points): 1.9 min on 4 vCPUs (AMD EPYC)."]}}